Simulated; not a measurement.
{"formula": "Rb2KGaBr4", "space_group": "P2/m", "property": "spin–orbit splittings at the band edges", "method": {"name": "r²SCAN with spin–orbit coupling", "program": "dft", "known_error": "In our tests on 11 semiconductors with no atom heavier than tellurium, r²SCAN's split-off energies were typically 5% under the measured ones (in Carrier and Wei, arXiv:cond-mat/0403409), while its gaps are usually too narrow, and its spin splittings have had only one test against measurement (Sakano et al., arXiv:1205.3005)."}, "notes": ["The bands, and so the gap, were made self-consistent with spin–orbit coupling, with no atom moved.", "The crystal has an inversion, which with time reversal keeps every level twofold, so no band's spins are split.", "Coordinates of k are in the reciprocal axes of the conventional cell.", "The remaining notes are on the crystal's structure and ground state.", "The gap of a halide in r²SCAN+rVV10 is typically 25 to 35% too narrow, by our tests."], "structure": {"cell": {"a": 8.093, "b": 4.679, "c": 8.098, "beta": 109.44}, "sites": [["Rb", "1a", 0, 0, 0], ["Rb", "1e", 0.5, 0.5, 0], ["K", "1f", 0, 0.5, 0.5], ["Ga", "1g", 0.5, 0, 0.5], ["Br", "2m", 0.2497, 0, 0.7324], ["Br", "2n", 0.2615, 0.5, 0.2705]], "relaxed_in": "r²SCAN+rVV10", "starting_structure": "a calculated one from the Alexandria database"}, "values": {"r²SCAN_gap_without_the_coupling_eV": 3.69, "r²SCAN_gap_with_the_coupling_eV": 3.67, "valence_top_at": "zone-boundary point k = (0, 0.5, 0.5)", "conduction_bottom_at": "zone-boundary point k = (0, 0, 0.5)", "valence_spin_splitting_meV": 0, "valence_spin_splitting_coefficient_α_eV_Å": 0, "conduction_spin_splitting_meV": 0, "conduction_spin_splitting_coefficient_α_eV_Å": 0}, "ground_state": {"method": "r²SCAN+rVV10", "program": "dft", "energy_above_hull_meV_per_atom": 83, "magnetic_order": "none"}, "notes_on_the_results": {"notes": ["Without the coupling, neither edge is a threefold level that lies clear of the other bands, so no split-off energy is given."]}, "run_times": {"this_property": ["r²SCAN single point, 2 runs (8 atoms): 9 s (32 k-points) and 11 s (128 k-points) on 4 vCPUs (Intel Xeon).", "r²SCAN single point with band energies (8 atoms, 32 k-points, bands at 96 k-points): 8 s on 16 vCPUs (AMD EPYC).", "r²SCAN single point with band energies (8 atoms, 32 k-points, bands at 45 k-points): 12 s on 4 vCPUs (Intel Xeon).", "r²SCAN+SOC single point with band energies (8 atoms, 32 k-points, with a search for the band edges over many further k-points): 10 s on 16 vCPUs (Intel Xeon).", "Together these used 6.9 vCPU-minutes."]}}